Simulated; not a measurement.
{"what": "The passage of one Cs atom through monolayer 1T-ZrS₂ with one S vacancy in the upper face.", "series": ["Metals through monolayer 1T-ZrS₂ with one S vacancy in the upper face (the metal changes)", "Cs through openings in monolayer 1T-ZrS₂ (the opening changes)", "Cs through sheets with one chalcogen vacancy in the upper face (the sheet changes)"], "method": "Plane-wave PAW DFT in our DFT code, with a smooth cutoff about 330 eV, Gaussian smearing of 0.01 eV, a dipole correction and a search for lower electronic states at each minimum and top. Structures, and every value that names no other method, are from r²SCAN+rVV10 on Γ alone, at its own lattice constant. The values of HSE06+rVV10, rev-vdW-DF2, RPBE are single points at those structures, and not their own minima or saddles. HSE06's rVV10 has our DFT code's own fitted damping. RPBE has no dispersion. Each value under energies includes the change that r²SCAN+rVV10 gave on a Γ-centred 3×3 k-mesh. The periodic cell is neutral, with one guest, and the sheet free-standing, with no substrate, metal film or field. Energies are static, with no zero-point or thermal terms, and with collinear spin and no spin–orbit coupling.", "search": "The learned potential PET-MAD-S 1.6 proposed the structures: it dropped the atom on up to ten spots of each face (or of one, where they're alike) and put it at 16 random places in the sheet, all within 2.7 Å of the defect's middle, and relaxed 15 ways through, of which 3 had their minima relaxed in DFT. The minima and tops given here were then relaxed in r²SCAN+rVV10, with every atom free and the cell fixed, the tops by a climbing elastic band. The atom was also dropped into the widest channel in r²SCAN+rVV10 itself. The path is the lowest over all those hops, which may be joined through copies by symmetry. Hops that looked far lower than the highest weren't climbed. No path was tried on which the atom stays behind in place of one of the sheet's, so a lower route may exist. The landings and the path were chosen on the coarser k-mesh. In choosing the deepest minimum, one more within 0.15 eV of the lowest was also compared on the finer one.", "lab_check": "The barriers are unchecked, as we found no measured one for a metal's passage through a known opening. Against related measurements, mostly on supported sheets or bulk crystals, r²SCAN+rVV10 missed two of our marks. Taking a top under the free atom's energy plus 0.3 eV as passable, it gave 4 of 5 reported outcomes (3 of them inferred with DFT's help), but not the only one that was blocked, Au at bilayer silica. For K on graphene it gave a binding 46% (0.46 eV) stronger, and a height just over 7% lower, than those on graphite, against marks of 25% and 7%. It met our marks on 6 bond lengths in graphene's holes (1.2% off on average; 4 are EXAFS fits of N-doped carbon powders) and on adatoms' sites and magnetism (5 of 6 right, but not Co's site).", "known_errors": "The search can miss a lower path or minimum. A second one, with other random starts and twice the effort, moved 5 of 58 random cases' barriers by over 0.1 eV: one down by 0.4 eV (53%), and four up by 8 to 14%. Another learned potential led DFT to a barrier over 0.1 eV lower in 2 of 27 (by 4 to 5%), and to such a deeper minimum in 1 of 28 (by 7% of its binding). Cells about twice as large moved 10 barriers by 0.05 eV on average (1.5% of their mean, but 45% of the smallest), and their binding energies by up to 7%, though the cases that depend most on the k-mesh weren't among them. In 4 cases VASP, on the same structures, differed by up to 0.02 eV in the barrier (at most 8%) and up to 0.13 eV in the binding energy (29% of that one).", "definitions": "A minimum counts if the guest has pulled none of the sheet's atoms from its place and lies within 3.5 Å of the defect's axis, or else only where no other was found. A landing is the lowest such one that an atom dropped from that side relaxed into, which can lie within the sheet, or at which the proposed paths stopped at over 1.9 Å from the middle on that side, if the way from there has the same top. A barrier is the path's top over that landing, so it leaves out the energy to get away again afterwards. The binding energy is the free atom's and the empty sheet's, less that of the deepest minimum that counts, which needn't lie on the path. A height is over the sheet's middle plane, as that lies about the atom. The solid metal is bcc Cs.", "empty_sheet": {"cell": "Zr16S31", "unstrained_lattice_constant_A": 3.678, "faces_are_alike": false, "widest_straight_channel_radius_to_the_nuclei_A": 2.06, "cell_moment_muB": {"r²SCAN+rVV10": 0.0, "HSE06+rVV10": 0.0, "rev-vdW-DF2": 0.0, "RPBE": 0.0}, "highest_filled_and_lowest_empty_level_from_the_upper_vacuum_eV": {"r²SCAN+rVV10": [-5.3, -5.15], "HSE06+rVV10": [-5.33, -5.0]}, "about": "This is the lowest form that was found from starts near the plain cut. One whose atoms have hopped to other sites could be lower.", "largest_move_as_the_opening_relaxed_A": 0.44}, "free_atom_moment_muB": {"r²SCAN+rVV10": 1.0, "HSE06+rVV10": 1.0, "rev-vdW-DF2": 1.0, "RPBE": 1.0}, "energies": {"barrier_from_above_eV": {"r²SCAN+rVV10": 5.41, "HSE06+rVV10": 4.99, "rev-vdW-DF2": 4.97, "RPBE": 5.19}, "barrier_from_below_eV": {"r²SCAN+rVV10": 5.46, "HSE06+rVV10": 5.04, "rev-vdW-DF2": 5.03, "RPBE": 5.31}, "binding_energy_eV": {"r²SCAN+rVV10": 3.01, "HSE06+rVV10": 2.88, "rev-vdW-DF2": 2.83, "RPBE": 2.48}, "top_over_the_free_atom_eV": {"r²SCAN+rVV10": 2.45, "HSE06+rVV10": 2.17, "rev-vdW-DF2": 2.2, "RPBE": 2.83}, "deepest_minimum_over_the_solid_metal_eV": {"r²SCAN+rVV10": -2.23}, "top_over_the_solid_metal_eV": {"r²SCAN+rVV10": 3.23}, "deepest_minimum_over_an_adatom_on_the_perfect_sheet_eV": {"r²SCAN+rVV10": 0.2, "HSE06+rVV10": 0.19, "rev-vdW-DF2": 0.19, "RPBE": 0.18}, "top_over_an_adatom_on_the_perfect_sheet_eV": {"r²SCAN+rVV10": 5.66, "HSE06+rVV10": 5.24, "rev-vdW-DF2": 5.22, "RPBE": 5.5}}, "agreement": {"barrier_from_above": "The 4 functionals span 0.44 eV (8% of r²SCAN+rVV10's value), and agree on the sign.", "binding_energy": "The 4 functionals span 0.53 eV (18% of r²SCAN+rVV10's value), and agree on the sign.", "top_over_the_free_atom": "The 4 functionals span 0.66 eV (27% of r²SCAN+rVV10's value), and agree on the sign."}, "rates": {"about": "log₁₀ of the passages a second of an atom at the upper landing, by Arrhenius's law with an assumed, and not calculated, attempt frequency of 10¹³ per second. It leaves out getting away on the far side, and the atom's leaving by easier ways.", "at_100_C": {"r²SCAN+rVV10": -60.1, "HSE06+rVV10": -54.4, "rev-vdW-DF2": -54.1, "RPBE": -57.1, "spread_in_decades": 5.9}, "at_400_C": {"r²SCAN+rVV10": -27.5, "HSE06+rVV10": -24.4, "rev-vdW-DF2": -24.2, "RPBE": -25.9, "spread_in_decades": 3.3}}, "landing_from_above": {"height_A": 3.32, "nearest_neighbours_A": {"S": [3.9, 3.92, 3.92, 3.92, 3.93, 3.93], "Zr": [4.31, 4.31, 4.31]}, "guest_hirshfeld_moment_muB": 0.01, "guest_bader_charge_e": 0.88, "largest_move_of_a_sheet_atom_A": 0.15, "cell_moment_muB": {"r²SCAN+rVV10": 1.0, "HSE06+rVV10": 1.0, "rev-vdW-DF2": 1.0, "RPBE": 1.0}, "about_the_moments": "On the finer k-mesh r²SCAN+rVV10 gives the cell 2.78 μB, so these moments, and the splitting of any levels, come partly from the coarser one.", "highest_filled_and_lowest_empty_level_from_the_upper_vacuum_eV": {"r²SCAN+rVV10": [-4.24, -4.14], "HSE06+rVV10": [-4.31, -4.02]}}, "landing_from_below": {"height_A": -4.04, "nearest_neighbours_A": {"S": [3.4, 3.4, 3.4]}, "guest_hirshfeld_moment_muB": 0.0, "guest_bader_charge_e": 0.9, "largest_move_of_a_sheet_atom_A": 0.1, "cell_moment_muB": {"r²SCAN+rVV10": 1.0, "HSE06+rVV10": 1.0, "rev-vdW-DF2": 1.0, "RPBE": 1.0}, "about_the_moments": "On the finer k-mesh r²SCAN+rVV10 gives the cell 1.22 μB, so these moments, and the splitting of any levels, come partly from the coarser one.", "highest_filled_and_lowest_empty_level_from_the_upper_vacuum_eV": {"r²SCAN+rVV10": [-5.29, -5.2], "HSE06+rVV10": [-5.33, -5.05]}}, "top_of_the_path": {"height_A": -0.72, "nearest_neighbours_A": {"S": [3.03, 3.06, 3.08, 3.46, 3.6, 3.67], "Zr": [3.6, 3.69, 3.73, 3.86, 3.93, 4.28]}, "guest_hirshfeld_moment_muB": 0.0, "guest_bader_charge_e": 0.74, "sheet_bonds_opened": ["S–Zr from 2.54 to 5.89 Å", "S–Zr from 2.54 to 5.77 Å", "S–Zr from 2.57 to 3.94 Å"], "sheet_bonds_made": ["S–Zr from 4.32 to 2.43 Å"], "largest_move_of_a_sheet_atom_A": 2.68, "cell_moment_muB": {"r²SCAN+rVV10": 1.0, "HSE06+rVV10": 1.0, "rev-vdW-DF2": 1.0, "RPBE": 1.0}, "about_the_moments": "On the finer k-mesh r²SCAN+rVV10 gives the cell 0.78 μB, so these moments, and the splitting of any levels, come partly from the coarser one.", "highest_filled_and_lowest_empty_level_from_the_upper_vacuum_eV": {"r²SCAN+rVV10": [-4.96, -4.78], "HSE06+rVV10": [-5.03, -4.65]}, "energy_of_bending_the_sheet_alone_eV": 4.5}, "lower_minimum_away_from_the_opening": {"under_the_deepest_that_counts_eV": 0.07, "height_A": 4.19, "from_the_axis_A": 4.26, "nearest_neighbours_A": {"S": [3.33, 3.4, 3.4]}}, "path": {"about": "From above to below, in r²SCAN+rVV10, without the finer mesh. Energies count from the landing from above, and the images' include the smearing's entropy.", "steps": [{"minimum_eV": 0.0, "height_A": 3.32, "nearest_neighbours_A": {"S": [3.9, 3.92, 3.92, 3.92, 3.93, 3.93], "Zr": [4.31, 4.31, 4.31]}}, {"hop": "climbed", "top_eV": 5.27, "images_height_A": [3.32, 3.15, 2.96, 1.16, -0.72, -3.22, -4.25, -4.16, -4.04], "images_eV": [0.0, 1.3, 2.75, 3.85, 5.27, 3.19, 2.2, 0.08, -0.04], "images_cell_moment_muB": [1.0, 1.0, 1.0, 1.0, 1.0, 1.0, 1.0, 1.0, 1.0]}, {"minimum_eV": -0.04, "height_A": -4.04, "nearest_neighbours_A": {"S": [3.4, 3.4, 3.4]}}], "crosses_this_far_from_the_axis_A": 1.6, "higher_paths_tops_eV": [5.96, 6.41]}, "structures": {"about": "Cartesian positions in Å, from r²SCAN+rVV10, of the guest and of 24 of the sheet's atoms about its way.", "cell": [[14.714, 0.0, 0.0], [-7.357, 12.742, 0.0], [0.0, 0.0, 17.0]], "empty": ["Zr -2.12 1.22 -0.30", "S -1.79 -1.03 -1.42", "S -1.84 3.08 1.37", "S -3.85 2.22 -1.59", "Zr 0.00 -2.44 -0.30", "S 1.75 -3.13 1.37", "S 0.00 -4.44 -1.59", "Zr 2.12 1.22 -0.30", "S 3.59 0.05 1.37", "S 1.79 -1.03 -1.42", "Zr 0.00 4.25 0.01", "S 1.84 3.08 1.37", "S 0.00 2.06 -1.42", "Zr 3.68 -2.12 0.01", "S 3.68 -4.26 -1.41", "Zr 5.59 1.06 0.07", "S 5.53 -1.05 -1.41", "Zr 3.71 4.32 0.07", "S 5.50 3.18 1.52", "S 3.85 2.22 -1.59", "S 1.85 5.32 -1.41", "S -3.59 0.05 1.37", "Zr -3.68 -2.12 0.01", "S -1.75 -3.13 1.37"], "landing_from_above": ["Cs 0.01 0.01 3.12", "Zr -2.10 1.21 -0.44", "S -1.82 -1.05 -1.54", "S -1.79 3.01 1.34", "S -3.90 2.25 -1.58", "Zr -0.01 -2.43 -0.43", "S 1.71 -3.04 1.33", "S 0.00 -4.51 -1.58", "Zr 2.09 1.22 -0.44", "S 3.49 0.04 1.33", "S 1.81 -1.05 -1.54", "Zr 0.01 4.27 -0.02", "S 1.78 3.00 1.35", "S 0.00 2.10 -1.54", "Zr 3.70 -2.14 -0.04", "S 3.66 -4.30 -1.40", "Zr 5.58 1.07 0.12", "S 5.55 -1.02 -1.40", "Zr 3.73 4.30 0.11", "S 5.48 3.16 1.61", "S 3.90 2.25 -1.58", "S 1.88 5.31 -1.40", "S -3.50 0.05 1.34", "Zr -3.69 -2.14 -0.01", "S -1.71 -3.04 1.35"], "landing_from_below": ["Cs 0.00 0.01 -4.11", "Zr -2.13 1.22 -0.21", "S -1.78 -1.03 -1.40", "S -1.84 3.11 1.39", "S -3.81 2.20 -1.58", "Zr -0.01 -2.46 -0.22", "S 1.77 -3.15 1.39", "S 0.00 -4.40 -1.59", "Zr 2.13 1.23 -0.20", "S 3.61 0.03 1.41", "S 1.78 -1.02 -1.39", "Zr 0.00 4.29 0.03", "S 1.83 3.11 1.41", "S 0.00 2.05 -1.39", "Zr 3.71 -2.14 0.03", "S 3.67 -4.25 -1.44", "Zr 5.61 1.06 0.06", "S 5.52 -1.05 -1.43", "Zr 3.72 4.32 0.07", "S 5.51 3.18 1.50", "S 3.81 2.20 -1.57", "S 1.85 5.31 -1.43", "S -3.61 0.03 1.41", "Zr -3.71 -2.14 0.02", "S -1.78 -3.14 1.40"], "top_of_the_path": ["Cs 1.44 0.76 -0.97", "Zr -2.19 1.35 -0.66", "S -1.73 -0.94 -1.71", "S -1.84 2.92 1.26", "S -4.13 2.37 -1.58", "Zr 0.07 -2.56 -0.83", "S 1.67 -2.99 1.04", "S -0.05 -4.77 -1.66", "Zr 3.69 2.00 1.73", "S 3.83 -0.38 1.26", "S 1.98 -1.98 -2.26", "Zr -0.13 4.27 -0.13", "S 1.63 3.28 1.60", "S -0.66 2.69 -2.00", "Zr 3.65 -2.36 -0.46", "S 3.69 -4.63 -1.45", "Zr 5.66 0.61 -0.32", "S 5.59 -1.29 -1.81", "Zr 3.57 4.59 0.34", "S 5.41 3.66 2.16", "S 4.02 2.38 -0.74", "S 1.83 5.30 -1.39", "S -3.52 0.05 1.18", "Zr -3.63 -2.06 -0.23", "S -1.64 -2.97 1.11"]}, "run_times": ["relaxation with r²SCAN+rVV10 in our DFT code (3 atoms): 7 s on 8 vCPUs (AMD EPYC).", "starting structures, relaxed by the learned potential PET-MAD-S 1.6 (47 atoms): 32 s on 4 vCPUs (AMD EPYC).", "r²SCAN+rVV10 relaxations in our DFT code, with searches for lower electronic states, 23 runs (47 to 48 atoms): 45 to 264 s each on 16 vCPUs (AMD EPYC, AMD EPYC 9755, Intel Xeon).", "a search for resting places and paths, by the learned potential PET-MAD-S 1.6 (48 atoms): 832 s on 8 vCPUs (AMD EPYC).", "r²SCAN+rVV10 climbing elastic band in our DFT code, with a search for lower electronic states at its top, 3 runs (48 atoms): 730 to 1,007 s each on 16 vCPUs (AMD EPYC, AMD EPYC 9755, Intel Xeon).", "single points in our DFT code, with searches for lower electronic states, by r²SCAN+rVV10, rev-vdW-DF2, RPBE, 6 runs (1 to 48 atoms): 49 to 926 s each on 16 vCPUs (AMD EPYC, AMD EPYC 9755, Intel Xeon).", "HSE06+rVV10 single point in our DFT code, started from r²SCAN+rVV10's, with searches for lower electronic states, 3 runs (48 atoms): 32 to 66 s each on one H100.", "single points in our DFT code, with searches for lower electronic states, by r²SCAN+rVV10 (47 atoms): 54 s on 16 vCPUs (AMD EPYC).", "HSE06+rVV10 single point in our DFT code, started from r²SCAN+rVV10's, with searches for lower electronic states, 2 runs (1 to 47 atoms): 10 to 36 s each on one H200.", "r²SCAN+rVV10 relaxation of the solid metal in our DFT code (1 atoms): 21 s on 8 vCPUs (AMD EPYC)."]}